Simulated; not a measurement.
{"formula": "CaYCu3", "space_group": "Cmcm", "property": "electric field gradients and quadrupole couplings", "method": {"name": "r²SCAN", "program": "dft", "known_error": "In our tests on 74 crystals, 83 quadrupole couplings of various elements lay typically 10% from the measured ones, and within 25% four times in five, though small ones can be far off."}, "notes": ["The gradients are for atoms at rest. Vzz is the tensor's principal value of largest size. A coupling is the size of eQVzz/h, for the isotope's tabulated quadrupole moment Q (Stone, IAEA, INDC(NDS)-0833, 2021). A site's number counts its element's sites in the structure's order."], "caution": "Some of these results are doubtful; see the notes after them.", "values": {"sites": {"Ca": {"Vzz_1e21_V_per_m2": -0.32, "asymmetry": 0.29, "isotope": "43Ca", "quadrupole_coupling_size_MHz": 0.319, "highest_NQR_line_MHz": 0.068}, "Y": {"Vzz_1e21_V_per_m2": -3.27, "asymmetry": 0.05}, "Cu1": {"Vzz_1e21_V_per_m2": 3.75, "asymmetry": 0.5, "Vzz_axis": "along a", "isotope": "63Cu", "quadrupole_coupling_size_MHz": 19.9, "highest_NQR_line_MHz": 10.4}, "Cu2": {"Vzz_1e21_V_per_m2": 5.01, "asymmetry": 0.49, "Vzz_axis": "along a", "isotope": "63Cu", "quadrupole_coupling_size_MHz": 26.6, "highest_NQR_line_MHz": 13.9}, "Cu3": {"Vzz_1e21_V_per_m2": 4.54, "asymmetry": 0.55, "Vzz_axis": "along a", "isotope": "63Cu", "quadrupole_coupling_size_MHz": 24.1, "highest_NQR_line_MHz": 12.7}}}, "structure": {"cell": {"a": 3.767, "b": 25.708, "c": 4.219}, "sites": [["Ca", "4c", 0, 0.2011, 0.25], ["Y", "4c", 0, 0.9316, 0.25], ["Cu", "4c", 0, 0.3384, 0.25], ["Cu", "4c", 0, 0.5222, 0.25], ["Cu", "4c", 0, 0.6144, 0.25]], "relaxed_in": "r²SCAN", "starting_structure": "a calculated one from the Alexandria database"}, "ground_state": {"method": "r²SCAN", "program": "dft", "energy_above_hull_meV_per_atom": 30, "magnetic_order": "none"}, "notes_on_the_results": {"notes": ["By Löwdin's projections, Cu1's d orbitals hold 9.77 electrons, and dxy + dx²−y² − (dxz + dyz)/2 − dz² is −0.01, with z along the axis of Vzz; Cu2's d orbitals hold 9.74 electrons, and dxy + dx²−y² − (dxz + dyz)/2 − dz² is −0.01, with z along the axis of Vzz; Cu3's d orbitals hold 9.76 electrons, and dxy + dx²−y² − (dxz + dyz)/2 − dz² is −0.01, with z along the axis of Vzz. These counts move charge from anions to cations, so they compare only between sites with like neighbours, and to about 0.03 electron. A positive imbalance makes Vzz more positive, but uneven p orbitals, which aren't counted, often outweigh it.", "At Ca and Y, a coarser mesh of k-points may change the gradient by up to a quarter, or by 0.04 × 10²¹ V/m² where it is small."]}, "run_times": {"this_property": ["r²SCAN single point with electric field gradients, 2 runs (10 atoms): 23 s (960 k-points) and 32 s (2,520 k-points) on 16 vCPUs (AMD EPYC).", "r²SCAN single point (10 atoms, 540 k-points): 21 s on 16 vCPUs (AMD EPYC).", "Together these used 20 vCPU-minutes."]}}